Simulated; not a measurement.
{"formula": "Rb4PmAc3O8", "space_group": "R-3m", "property": "band gap", "method": {"name": "HSE06, without phonons or spin–orbit coupling, but for the values that name the coupling", "program": "our DFT code"}, "notes": ["Whether the gap is direct is left open, since the calculated cell is nearly 4 copies of a smaller one, whose bands it folds together.", "Real 4f levels can lie within the gap, and absorb light below it.", "The remaining notes are on the crystal's structure and ground state.", "Pm is calculated as trivalent, with its 4f electrons held in the core, so their moment and levels are left out. Its PAW file is pslibrary's, regenerated with an added f projector that was set by agreement with VASP.", "The ground state's values with spin–orbit coupling are our DFT code's without it, plus the changes that VASP finds in r²SCAN, since our DFT code can't add it with our PAW files that hold 4f electrons in the core."], "caution": "The crystal's structure or ground state is in some doubt; see the notes after the results.", "values": {"band_gap_eV": 4.29, "gap_type": null, "least_direct_gap_eV": null, "band_gap_with_spin_orbit_eV": 4.01}, "structure": {"cell": {"a": 7.618, "c": 19.726}, "sites": [["Rb", "3a", 0, 0, 0], ["Rb", "9e", 0.5, 0, 0], ["Pm", "3b", 0, 0, 0.5], ["Ac", "9d", 0.5, 0, 0.5], ["O", "6c", 0, 0, 0.2294], ["O", "18h", 0.1604, 0.8396, 0.5614]], "relaxed_in": "r²SCAN", "starting_structure": "a calculated one from the Alexandria database"}, "ground_state": {"method": "r²SCAN", "program": "our DFT code", "energy_above_hull_meV_per_atom": 11, "band_gap_eV": 3.46, "band_gap_with_spin_orbit_eV": 3.19, "magnetic_order_without_4f_moments": "none"}, "notes_on_the_results": {"notes": ["The gap with spin–orbit coupling is HSE06's, less the 0.28 eV that the coupling takes from the gap in VASP's r²SCAN on this structure. That is only an estimate, and may be too wide, since VASP's band edges weren't searched for. The coupling can't be added in our DFT code, since our PAW files with 4f electrons in the core are only scalar-relativistic.", "The remaining notes are on the crystal's structure and ground state.", "The ground state's band edges weren't searched for again with spin–orbit coupling, so its gap with that may be too wide."], "on_the_method": {"known_error": "In our tests on crystals other than halides to which it gave 4 to 6 eV, HSE06 missed 14 measured band gaps by 0.4 eV on average, nearly always too narrow, and 28 edges of absorption by as much, either way."}}, "run_times": {"this_property": ["Our DFT code, HSE06 single point with band energies (16 atoms, 16 k-points, bands at 2 k-points): 2.3 min on 16 vCPUs (Intel Xeon)."]}}